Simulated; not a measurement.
{"formula": "SOBr2", "space_group": "Pca2_1", "property": "refractive index and optical absorption", "method": {"name": "r²SCAN+rVV10 by independent particles, moved to HSE06's gap, without excitons, local fields, phonons or spin–orbit coupling", "program": "dft", "known_error": "In our tests on three crystals of molecules or rare-gas atoms the refractive index was 6 to 9% too high, partly because their relaxed cells are denser than the measured ones."}, "notes": ["Local fields, which are strong in a molecule or a molecular ion, would lower the index most along its bonds, and can halve the birefringence.", "The onsets rest on HSE06's gap, which is too narrow in such crystals, and leave out excitons, which lower a real edge and so take back much of that error, or reverse it. In our two tests, that gap lay 0.3 and 0.4 eV above the measured edge of absorption.", "Coordinates of k are in the reciprocal axes of the conventional cell.", "The remaining notes are on the crystal's structure and ground state.", "In a crystal of molecules, the gap in r²SCAN+rVV10 was typically 35 to 45% narrower than by G₀W₀ in our tests."], "caution": "Some of these results are doubtful; see the notes after them.", "structure": {"cell": {"a": 11.585, "b": 3.981, "c": 17.944}, "sites": [["S", "4a", 0.0138, 0.1114, 0], ["S", "4a", 0.2381, 0.6131, 0.1636], ["Br", "4a", 0.0543, 0.9771, 0.8802], ["Br", "4a", 0.0852, 0.8666, 0.6841], ["Br", "4a", 0.1628, 0.6331, 0.4815], ["Br", "4a", 0.1939, 0.4853, 0.283], ["O", "4a", 0.0942, 0.3723, 0.0218], ["O", "4a", 0.1589, 0.8747, 0.1406]], "relaxed_in": "r²SCAN+rVV10", "starting_structure": "a calculated one from the Materials Project"}, "values": {"refractive_index_at_long_wavelengths": 2.03, "electronic_permittivity": 4.13, "refractive_index_at_589_nm": 2.13, "refractive_index_at_589_nm_by_polarisation": {"along a": 2.23, "along b": 1.88, "along c": 2.26}, "birefringence_at_long_wavelengths": 0.316, "birefringence_at_589_nm": 0.378, "abbe_number": 14, "onset_of_direct_absorption_at_1_per_μm_eV": 3.65, "onset_above_band_gap_eV": 0.03, "onset_of_direct_absorption_at_10_per_μm_eV": 3.95, "direct_absorption_at_589_nm_per_μm": 0, "efficiency_of_an_ideal_solar_cell_0.5_μm_thick_by_direct_absorption_percent": 0.7}, "ground_state": {"method": "r²SCAN+rVV10", "program": "dft", "energy_above_hull_meV_per_atom": 0, "magnetic_order": "none"}, "notes_on_the_results": {"notes": ["Every transition is moved up by 0.84 eV, which makes the least direct gap 3.65 eV, as in HSE06. The band gap in HSE06 is 3.62 eV, and without phonons nothing is absorbed between the two.", "The transition across r²SCAN+rVV10's least direct gap, at a point near k = (0.33, 0, 0), is weak: its Kane energy 2|p|²/m is 0.06 eV, as a mean over polarisations (0.14 along a, 0.03 along b and 0.01 along c). Several states lie at each end, and the Kane energy is summed over those at one end. The first transition at that point whose mean Kane energy is 1 eV or more lies 0.87 eV higher.", "The polarisations' onsets lie close together: their spread, from where one reaches 1 per μm to where all do, is 0.04 eV.", "Up to 11 eV, the mean ε₂, smoothed by 0.1 eV, has peaks of 6.5 at 4.8 eV, 2.2 at 7.2 eV and 4.2 at 10.4 eV.", "Spin–orbit coupling, which is left out, narrows the band gap by 0.06 eV, and may move the onsets by as much.", "The remaining notes are on the crystal's structure and ground state.", "An estimate puts this formula's other structure higher. It rests on a stored DFT result in the DFT code's r²SCAN+D4, shifted by a fit to the scale of the DFT code's r²SCAN+rVV10. Only the shift depends on a structure that a learned potential relaxed."]}, "run_times": {"this_property": ["HSE06 single point with band energies (32 atoms, 10 k-points, bands at 8 k-points): 69 s on 32 vCPUs (Intel Xeon).", "r²SCAN+rVV10 single point with independent-particle optics (32 atoms, 24 k-points, 253 bands, k·p interpolation between the k-points): 79 s on 16 vCPUs (Intel Xeon).", "r²SCAN+rVV10 single point with independent-particle optics (32 atoms, 24 k-points, 1 k-point for the optics, 65 empty bands): 53 s on 16 vCPUs (Intel Xeon).", "Together these used 72 vCPU-minutes."]}}